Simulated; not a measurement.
{"formula": "Na3PtGa3O8", "space_group": "R-3m", "property": "orbital make-up of the electronic states", "method": {"name": "r²SCAN, with Löwdin's projections of the states", "program": "our DFT code", "known_error": "In our tests on 61 crystals, our DFT code and VASP agreed within 0.05 eV on a centre and 1 point on a share nine times in ten, but another choice of orbitals often changes a share by 10 to 60% of itself, and typically moves a centre by 0.1 eV, or by 0.3 for an early metal's d and 0.7 for a metal's p."}, "notes": ["Our DFT code projects the states on free atoms' orbitals, made orthogonal by Löwdin's method, and our own script averages over energy, so counts and shares are approximate.", "A shell's centre is the mean energy of the middle 80% of its filled states, over all its element's atoms, and its marks are the means around their 10% and 90% points. Its count includes its share of the bonds, so a formally empty shell has one too.", "What a shell has below the lowest energy that is counted, as in the 2s bands of N, O and F, is left out, so its count can be short.", "Energies are from the valence-band top, and states are counted down to −12 eV, or −17 for Ga 4s. A shell may have gaps between its marks, so its centre is a mean and needn't be a level. Weight in a distant band can pull a mark far out, and the centre too.", "The shares of the highest filled and the lowest empty state are means over any states that are degenerate with them. Those within 0.3 eV can differ, since a flatter band nearby can outweigh that state.", "The rest of the states lies in shells that aren't named, such as most elements' outer s, or in no orbital, as between the atoms. Most metals' empty p shells aren't projected on, so their neighbours' counts and shares take in part of that weight.", "These states are calculated without spin–orbit coupling, which would split Pt 5d.", "The remaining notes are on the crystal's structure and ground state.", "In our tests on compounds of Rh, Ir, Pd, Pt or Au with oxygen or a halogen, the gap in r²SCAN was typically 30 to 50% narrower than HSE06's, which may itself be too wide.", "With spin–orbit coupling a gap in r²SCAN is usually too narrow, so it needn't be nearer the real one than the gap without."], "values": {"filled_shells": {"Pt 5d": {"electrons_per_atom": 7.7, "centre_eV": -3.14, "lower_mark_eV": -6.1, "upper_mark_eV": -0.1}, "Ga 4s": {"electrons_per_atom": 0.6, "centre_eV": -5.53, "lower_mark_eV": -6.7, "upper_mark_eV": -2.4}, "Ga 4p": {"electrons_per_atom": 0.7, "centre_eV": -3.79, "lower_mark_eV": -5.7, "upper_mark_eV": -1.6}, "O 2p": {"electrons_per_atom": 5.0, "centre_eV": -2.72, "lower_mark_eV": -5.6, "upper_mark_eV": -0.8}}, "shares_within_0.3_eV_of_the_valence_band_top_percent": {"O 2p": 56, "Pt 5d": 39, "Ga 4p": 1, "Ga 4s": 1, "the rest": 2}, "shares_within_0.3_eV_of_the_conduction_band_bottom_percent": {"Pt 5d": 46, "O 2p": 37, "Ga 4p": 6, "the rest": 11}, "shares_of_the_highest_filled_state_percent": {"O 2p": 69, "Pt 5d": 27, "Ga 4s": 2, "the rest": 2}, "shares_of_the_lowest_empty_state_percent": {"Pt 5d": 47, "O 2p": 33, "Ga 4p": 8, "the rest": 12}}, "structure": {"cell": {"a": 5.996, "c": 16.063}, "sites": [["Na", "9d", 0.5, 0, 0.5], ["Pt", "3a", 0, 0, 0], ["Ga", "9e", 0.5, 0, 0], ["O", "6c", 0, 0, 0.2672], ["O", "18h", 0.1657, 0.8343, 0.6029]], "relaxed_in": "r²SCAN", "starting_structure": "a calculated one from the Alexandria database"}, "ground_state": {"method": "r²SCAN", "program": "our DFT code", "energy_above_hull_meV_per_atom": 0, "magnetic_order": "none"}, "run_times": {"this_property": ["Our DFT code, r²SCAN single point with density of states (15 atoms, 5×5×5 k-mesh, 11×11×11 k-mesh for the density of states): 9 s on 16 vCPUs (AMD EPYC)."]}}